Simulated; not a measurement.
{"formula": "Cs3PtH5", "space_group": "P4/mbm", "property": "Seebeck coefficient against doping and temperature", "of": {"carriers": "holes"}, "method": {"name": "Boltzmann equation at a constant relaxation time, on HSE06's bands with spin–orbit coupling, as our own script fitted them to its levels and r²SCAN's", "program": "The DFT code and BoltzTraP2 26.3.1", "known_error": "In our only tests with gaps over 1 eV in r²SCAN, on three oxides and TiCoSb, whose gaps reach 2.2 eV, it fell short of all 14 measured coefficients, typically by a third. Our checks add no k-points between the lines that a note describes, so a value can occasionally be off by several times what they show, above all where many bands cross near an edge, as in a supercell."}, "notes": ["Each mass is that of one parabolic band with as many holes and the same conductivity or Seebeck coefficient.", "The values without an axis are for grains of all orientations side by side.", "While one sign of carrier conducts, the coefficient depends on how the relaxation time changes with energy, and not on its length. The second set of values has scattering in proportion to the density of states, which in doped crystals missed measurements by more, nearly always falling short, and sometimes had the wrong sign.", "The highest power factor is sought among the dopings of 10¹⁷ to 10²¹ per cm³ that give the coefficient the carriers' own sign, and leave the Fermi level within 0.5 eV of the gap.", "Doping only moves the Fermi level in the static crystal's bands, which is crude at 10²¹ per cm³. Phonon drag and polarons are left out, and whether the crystal can be so doped or so heated isn't calculated.", "The remaining notes are on the crystal's structure and ground state.", "The gap in r²SCAN is typically 20 to 30% too narrow, by our tests."], "values": {"net_doping_per_cm3": [1e+18, 1e+19, 1e+20, 1e+21], "seebeck_coefficient_microvolt_per_K": {"300 K": [450, 257, 95, null], "600 K": [544, 348, 166, 55], "900 K": [603, 405, 217, 84]}, "seebeck_coefficient_with_scattering_by_density_of_states_microvolt_per_K": {"300 K": [401, 210, null, null], "600 K": [488, 292, 114, null], "900 K": [540, 343, 155, 17]}, "seebeck_coefficient_by_axis_microvolt_per_K": {"a": {"300 K": [451, 257, 95, null], "600 K": [545, 348, 167, 58], "900 K": [604, 407, 219, 86]}, "c": {"300 K": [449, 255, 95, null], "600 K": [542, 345, 163, null], "900 K": [599, 401, 212, null]}}, "conductivity_over_relaxation_time_1e18_per_ohm_m_s": {"300 K": [0.038, 0.37, 3.5, 23], "600 K": [0.035, 0.34, 3.3, 23], "900 K": [0.032, 0.31, 3.0, 22]}, "conductivity_over_relaxation_time_by_axis_1e18_per_ohm_m_s": {"a": {"300 K": [0.038, 0.38, 3.5, 24], "600 K": [0.035, 0.35, 3.3, 24], "900 K": [0.032, 0.32, 3.1, 23]}, "c": {"300 K": [0.037, 0.36, 3.3, 21], "600 K": [0.033, 0.33, 3.1, 20], "900 K": [0.03, 0.3, 2.9, 19]}}, "fermi_level_below_the_valence_band_top_eV": {"300 K": [-0.07, -0.01, 0.1, 0.4], "600 K": [-0.2, -0.08, 0.07, 0.38], "900 K": [-0.35, -0.17, 0.03, 0.36]}, "conductivity_mass_in_electron_masses": {"300 K": [0.75, 0.76, 0.81, 1.2], "600 K": [0.81, 0.82, 0.86, 1.2], "900 K": [0.89, 0.9, 0.93, 1.3]}, "seebeck_mass_in_electron_masses": {"300 K": [0.72, 0.72, 0.73, null], "600 K": [0.74, 0.74, 0.76, 0.94], "900 K": [0.78, 0.78, 0.8, 0.99]}, "highest_power_factor_over_relaxation_time_1e10_W_per_m_K2_s": {"300 K": null, "600 K": 9.2, "900 K": 16}, "doping_at_that_power_factor_per_cm3": {"300 K": null, "600 K": 2e+20, "900 K": 3e+20}, "seebeck_coefficient_at_that_power_factor_microvolt_per_K": {"300 K": null, "600 K": 135, "900 K": 137}, "gap_of_these_bands_eV": 3.03}, "structure": {"cell": {"a": 8.142, "c": 6.247}, "sites": [["Cs", "2a", 0, 0, 0], ["Cs", "4h", 0.1842, 0.6842, 0.5], ["Pt", "2d", 0, 0.5, 0], ["H", "2b", 0, 0, 0.5], ["H", "8k", 0.3974, 0.8974, 0.1844]], "relaxed_in": "r²SCAN", "starting_structure": "a calculated one from the Materials Project"}, "ground_state": {"method": "r²SCAN", "program": "dft", "energy_above_hull_meV_per_atom": 3, "magnetic_order": "none"}, "notes_on_the_results": {"notes": ["The bands are r²SCAN's, corrected by a fit to HSE06's own levels at 48 k-points. Near the edges the fit misses a point that is left out of it by about 6 meV, on average.", "The bands have a gap of 3.03 eV, against a gap of 2.42 eV in r²SCAN with spin–orbit coupling.", "Within 0.3 eV of their top, the valence bands have maxima at Z (one valley). Valleys with a barrier of under 15 meV between them count as one. Where two bands cross, the interpolation can make the crossing look like a valley.", "The sums count the calculated bands' states within 1.2 eV of the band edges, with BoltzTraP2's limit on the Fermi function's argument (fd._FD_XMAX) set to 60. For the second set, our script finds the mean squared velocity at each energy in bins of 0.005 meV, on up to eight randomly shifted k-meshes.", "BoltzTraP2 interpolated the bands from 202 k-points that symmetry leaves distinct, and misses further points near the edges by about 1 meV. The crystal's lattice planes lie up to 8.1 Å apart, so each k-point near a band edge was put on a line of 16 across the zone, at right angles to those planes. As a check, the sums were repeated with lines of half as many, with other random shifts. That changes the given tables of Seebeck coefficients and conductivities by 5% or less, with a coefficient's size taken as at least 86 μV/K and at most 500. Any that it changes by over 5%, or doesn't give, is null, as is an axis's coefficient wherever its conductivity is. So is any mass or power factor that rests on one, or itself changes by over 10%, or whose best doping isn't settled."]}, "run_times": {"this_property": ["r²SCAN+SOC single point with band energies, 5 runs (18 atoms, 24 k-points): from 18 s (bands at 5 k-points) to 7.3 min (bands at 138 k-points) on 16 vCPUs, summing to 14 min.", "Gaussian-process model of a hybrid's correction to the bands, 3 runs: 1 to 2 s each on 4 vCPUs (AMD EPYC), summing to 4 s.", "HSE06+SOC single point with band energies, 2 runs (18 atoms, 8 k-points, light settings): 12 min (bands at 19 k-points) and 23 min (bands at 24 k-points) on 16 vCPUs.", "BoltzTraP2, band interpolation and Boltzmann transport, 2 runs (18 atoms, 10 bands): 8 s (202 irreducible k-points) and 8 s (102 irreducible k-points) on 4 vCPUs (Intel Xeon).", "BoltzTraP2, band interpolation and search for valleys (18 atoms, 10 bands, 70 irreducible k-points): 2 s on 4 vCPUs (Intel Xeon).", "Together these used 13 vCPU-hours."]}}